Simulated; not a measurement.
{"formula": "CeO2", "space_group": "Fm-3m", "property": "the elastic constants, and the bulk, shear and Young's moduli", "method": {"name": "small strains, starting from the crystal as relaxed in revTPSS", "program": "VASP 6.6.1", "run_in": "revTPSS", "as_run": ["VASP strained the relaxed crystal, in revTPSS."], "in_general": "The cell is strained slightly along each independent direction, its atoms are relaxed, and the elastic constants are read from the stresses, in the ground state's own method and magnetic order. The moduli are Hill's means for a dense polycrystal at 0 K. They say how a perfect crystal gives at first, and nothing of when it yields or breaks. Our DFT code, VASP or ABINIT gives the forces and stresses, and our own scripts fit the constants to them. Outside our DFT code they also relax the atoms, and they correct VASP's stress for its cutoff."}, "notes": ["VASP strained the relaxed crystal, in revTPSS."], "structure": {"cell": {"a": 5.438}, "sites": [["Ce", "4a", 0, 0, 0], ["O", "8c", 0.25, 0.25, 0.25]], "relaxed_in": "revTPSS", "starting_structure": "a measured one from the Crystallography Open Database"}, "values": {"bulk_modulus_in_GPa": 185, "shear_modulus_in_GPa": 78, "Young's_modulus_in_GPa": 205}, "notes_on_the_results": {"notes": ["Elastic constants in GPa (atoms relaxed under strains of about 1%): C₁₁ = 347, C₁₂ = 104, C₄₄ = 57.4.", "A polycrystal, by Hill's mean: bulk modulus 185 GPa, shear modulus 78.0 GPa, Young's modulus 205 GPa, Poisson's ratio 0.31."]}, "run_times": {"this_calculation": ["The learned potential PET-OMat, finite-difference Hessian to precondition DFT's relaxation, 2 runs (3 atoms): 9 to 10 s each on 4 vCPUs (AMD EPYC).", "VASP, revTPSS relaxation in a fixed cell for the elastic constants, 2 runs (3 atoms, 432 k-points): 70 s (2 steps) and 1.9 min (5 steps) on 4 vCPUs (AMD EPYC).", "Together these used 14 vCPU-minutes."]}}